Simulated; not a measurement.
{"formula": "C8H6Cd2I4N4", "space_group": "P2_1/c", "property": "spin–orbit splittings at the band edges", "method": {"name": "r²SCAN with spin–orbit coupling", "program": "dft", "known_error": "In our tests on 11 semiconductors with no atom heavier than tellurium, r²SCAN's split-off energies were typically 5% under the measured ones (in Carrier and Wei, arXiv:cond-mat/0403409), while its gaps are usually too narrow, and its spin splittings have had only one test against measurement (Sakano et al., arXiv:1205.3005)."}, "notes": ["The bands, and so the gap, were made self-consistent with spin–orbit coupling, with no atom moved.", "The crystal has an inversion, which with time reversal keeps every level twofold, so no band's spins are split.", "Coordinates of k are in the reciprocal axes of the conventional cell.", "The remaining notes are on the crystal's structure and ground state.", "The gap in r²SCAN+rVV10 is typically 20 to 30% too narrow, by our tests.", "With spin–orbit coupling a gap in r²SCAN+rVV10 is usually too narrow, so it needn't be nearer the real one than the gap without."], "caution": "The crystal's structure or ground state is in some doubt; see the notes after the results.", "values": {"r²SCAN_gap_without_the_coupling_eV": 1.65, "r²SCAN_gap_with_the_coupling_eV": 1.47, "valence_top_at": "Γ", "conduction_bottom_at": "near k = (0.11, 0, −0.3)", "valence_spin_splitting_meV": 0, "valence_spin_splitting_coefficient_α_eV_Å": 0, "conduction_spin_splitting_meV": 0, "conduction_spin_splitting_coefficient_α_eV_Å": 0}, "structure": {"cell": {"a": 7.889, "b": 14.292, "c": 7.687, "beta": 115.89}, "sites": [["Cd", "4e", 0.0275, 0.263, 0.4162], ["C", "4e", 0.3228, 0.5926, 0.8556], ["C", "4e", 0.3673, 0.6466, 0.2019], ["C", "4e", 0.4513, 0.5409, 0.014], ["C", "4e", 0.4786, 0.5727, 0.1943], ["N", "4e", 0.22, 0.662, 0.8726], ["N", "4e", 0.237, 0.687, 0.0459], ["H", "4e", 0.2978, 0.5779, 0.7082], ["H", "4e", 0.3796, 0.6726, 0.3392], ["H", "4e", 0.4206, 0.0421, 0.1716], ["I", "4e", 0.0012, 0.0965, 0.1764], ["I", "4e", 0.2872, 0.158, 0.7736]], "relaxed_in": "r²SCAN+rVV10", "starting_structure": "a measured one from the Crystallography Open Database"}, "ground_state": {"method": "r²SCAN+rVV10", "program": "dft", "energy_above_hull_meV_per_atom": 257, "magnetic_order": "none"}, "notes_on_the_results": {"notes": ["Without the coupling, neither edge is a threefold level that lies clear of the other bands, so no split-off energy is given.", "The remaining notes are on the crystal's structure and ground state.", "The ground state's band edges weren't searched for again with spin–orbit coupling, so its gap with that may be too wide."]}, "run_times": {"this_property": ["r²SCAN single point, 2 runs (48 atoms): 11 s (18 k-points) and 19 s (60 k-points) on 16 vCPUs (AMD EPYC).", "r²SCAN single point with band energies, 3 runs (48 atoms, 18 k-points): from 25 s (bands at 33 k-points) to 39 s (bands at 82 k-points) on 16 vCPUs (AMD EPYC), summing to 94 s.", "r²SCAN+SOC single point with band energies (48 atoms, 18 k-points, with a search for the band edges over many further k-points): 52 s on 16 vCPUs (AMD EPYC).", "Together these used 47 vCPU-minutes."]}}